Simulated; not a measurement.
{"formula": "LaAg", "space_group": "Pm-3m", "property": "the elastic constants, and the bulk, shear and Young's moduli", "method": {"name": "small strains, starting from the crystal as relaxed in r²SCAN+rVV10", "program": "our DFT code", "run_in": "r²SCAN+rVV10", "as_run": ["Our DFT code strained the relaxed crystal, in r²SCAN+rVV10."], "in_general": "The cell is strained slightly along each independent direction, its atoms are relaxed, and the elastic constants are read from the stresses, in the ground state's own method and magnetic order. The moduli are Hill's means for a dense polycrystal at 0 K. They say how a perfect crystal gives at first, and nothing of when it yields or breaks. Our DFT code, VASP or ABINIT gives the forces and stresses, and our own scripts fit the constants to them. Outside our DFT code they also relax the atoms, and they correct VASP's stress for its cutoff."}, "notes": ["Our DFT code strained the relaxed crystal, in r²SCAN+rVV10."], "structure": {"cell": {"a": 3.791}, "sites": [["La", "1a", 0, 0, 0], ["Ag", "1b", 0.5, 0.5, 0.5]], "relaxed_in": "r²SCAN+rVV10", "starting_structure": "a calculated one from the Materials Project"}, "values": {"bulk_modulus_in_GPa": 58, "shear_modulus_in_GPa": 18, "Young's_modulus_in_GPa": 49}, "notes_on_the_results": {"notes": ["Elastic constants in GPa (atoms relaxed under strains of about 2%): C₁₁ = 74.0, C₁₂ = 49.6, C₄₄ = 23.6.", "A polycrystal, by Hill's mean: bulk modulus 57.8 GPa, shear modulus 18.1 GPa, Young's modulus 49.2 GPa, Poisson's ratio 0.36."]}, "run_times": {"this_calculation": ["Our DFT code, r²SCAN+rVV10 relaxation in a fixed cell for the elastic constants, 2 runs (2 atoms, 22×22×22 k-mesh, 1 step): 14 to 18 s each on 16 vCPUs (AMD EPYC)."]}}